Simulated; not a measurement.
{"formula": "CaY2In", "space_group": "P4/mmm", "property": "Bader charges", "method": {"name": "r²SCAN, with Bader's analysis of the density", "program": "our DFT code", "known_error": "In our tests on over 100 crystals, our DFT code's and VASP's mean charges of an element differed by 0.01 e in the median, and by about 0.3 e at most, in perchlorates, where our DFT code's match a calculation with all the electrons."}, "notes": ["A Bader charge is not an oxidation state: in a salt it's usually smaller, and in an alloy it also counts how the atoms share the space.", "Our own script averages the atoms' charges, and gives any maximum of the density on a bond between two like atoms of a non-metal or metalloid to those atoms.", "Electrons between the atoms, as in an electride, count as an atom's unless the density has a maximum there."], "caution": "The crystal's structure or ground state is in some doubt; see the notes after the results.", "structure": {"cell": {"a": 4.979, "c": 4.796}, "sites": [["Ca", "1a", 0, 0, 0], ["Y", "2e", 0, 0.5, 0.5], ["In", "1c", 0.5, 0.5, 0]], "relaxed_in": "r²SCAN", "starting_structure": "a calculated one from the Alexandria database"}, "values": {"mean_charges_e": {"Ca": 1.13, "Y": 0.66, "In": -2.45}, "mean_basin_volumes_Å3": {"Ca": 16.4, "Y": 26.7, "In": 49.0}}, "ground_state": {"method": "r²SCAN", "program": "our DFT code", "energy_above_hull_meV_per_atom": 90, "magnetic_order": "antiferromagnetic", "kind_of_order_is_decided_in_this_method": false}, "notes_on_the_results": {"notes": ["The remaining notes are on the crystal's structure and ground state.", "The magnetic order is undecided, since the lowest states are too close to rank with confidence. DFT often gives a metal weak moments that the real one lacks, so this one's may not be real."]}, "run_times": {"this_property": ["Our DFT code, r²SCAN single point with Bader charges (8 atoms, 968 k-points, spin-polarised): 35 s on 16 vCPUs (AMD EPYC)."]}}